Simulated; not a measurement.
{"material": "GaN with Zn on 16.7% of the cation sites and Si on 16.7% of the cation sites, as a (0001) film at -2% biaxial strain", "wanted": "its permittivity, stiffness and piezoelectric constants", "series": ["GaN with 8 X on cation sites and 8 Si on cation sites, in a cell of 48 formula units, as a film at -2% strain: the element X changes", "GaN with 8 Zn on cation sites and 8 X on cation sites, in a cell of 48 formula units, as a film at -2% strain: the element X changes", "GaN with n Zn on cation sites and n Si on cation sites, in a cell of 48 formula units, as a film at -2% strain: the number n changes", "GaN with 8 Zn on cation sites and 8 Si on cation sites, in a cell of 48 formula units, as a film: the strain changes"], "method": "Plane-wave PAW DFT in our DFT code, at 0 K, in a neutral periodic cell of 48 formula units, Ga32Zn8Si8N48, with a smooth cutoff centred at 570 eV (510 in HSE06). Structures were searched with the learned potential PET-MAD, and relaxed on the forces of r²SCAN+rVV10. The cations are in one fixed quasi-random arrangement. The film is a bulk cell with no surfaces, whose plane is held at this strain from the same composition's stress-free wurtzite phase (positive is tensile). Its height is free. Values in r²SCAN, PBEsol and LDA are each relaxed again in that functional, on its own lattice. Gaps are between the last filled and the first empty level on four k-points that include Γ, after a search for lower electronic states, and HSE06's are on the r²SCAN+rVV10 structures. Optical permittivities and Born charges are by perturbation theory, on k-points that our DFT code refines. The ions' harmonic response, the stiffness and the Berry phases are by finite differences on a shifted 2×2×2 k-mesh.", "definitions": "Permittivities are relative and at fixed strain, stiffnesses are at fixed field, and piezoelectric constants are the proper ones. All are those of one domain, with no part from moving walls, hopping defects or a change of phase. Axis 3 is c, from a cation to the anion that it bonds along c, and the tensors are averaged about it. d33f = e33/C33 and e31f = e31 − e33·C13/C33 are a clamped film's, kt² = e33²/(e33² + ε₀·ε33·C33), and the sound speed is the longitudinal one at open circuit. Stiffnesses are the slopes of the stress in the strained state, and C13 is that of σ3. The effective polar frequency is that at which one vibration with all the Born charges' strength would give the ions' part of the permittivity. The shifts are means along axis 3, for a field or a strain along it, and linearity is tested only there. Coordinations are Hoppe's effective ones.", "known_errors": ["Mean errors of r²SCAN+rVV10 against measurements at room temperature, with marks that were set beforehand: undoped wurtzites' stiffness, 5% on 15 values (mark 10%); undoped wurtzites' piezoelectric constants, 17% on 6 values (mark 20%); undoped wurtzites' static permittivity, 8% on 5 values (mark 15%); d33 in wurtzite alloys other than AlScN, 57% on 4 values (mark 30%), which misses; their gain in d33, 37% on 6 changes with doping (mark 50%); wurtzites' optical permittivity, 12% on 11 values (mark 10%) and 37% on 5 changes with doping (mark 50%), which misses.", "For GaN alone, the sizes were off by these amounts: static permittivity +0 to +1% (2 values); stiffness −2 to +5% (5 values); optical permittivity +1% (1 value).", "Most alloys' measured values are films' or resonators', and laboratories differ by up to about half, so that error may not all be the method's. Strained films, GaN's piezoelectric constants and hosts other than AlN, GaN and ZnO weren't checked against measurements.", "Against denser k-meshes, in three alloys, the semilocal permittivities, stiffnesses and e33 moved by 0.2% at most, and the shears' e by under 2%.", "In 8 polar cells VASP, along our DFT code's patterns of shifts, differed on average by 12.6% in the ions' part of ε33, 1.2% in e33 and 0.3% in C33.", "In 12 nitride alloys, the standard deviation between two or three quasi-random arrangements was 0 to 8% in e33, 1 to 12% in d33f and 0 to 5% in ε33."], "phases": {"wurtzite": {"static_permittivity_33": {"r²SCAN+rVV10": 10.67, "r²SCAN": 10.79, "PBEsol": 11.35, "LDA": 10.87}, "static_permittivity_11": {"r²SCAN+rVV10": 9.37, "r²SCAN": 9.42, "PBEsol": 9.97, "LDA": 9.61}, "optical_permittivity_33": {"r²SCAN+rVV10": 5.52, "r²SCAN": 5.5, "PBEsol": 6.02, "LDA": 5.85}, "optical_permittivity_11": {"r²SCAN+rVV10": 5.19, "r²SCAN": 5.18, "PBEsol": 5.67, "LDA": 5.5}, "e33_C_per_m2": {"r²SCAN+rVV10": 0.52, "r²SCAN": 0.44, "PBEsol": 0.5, "LDA": 0.57}, "e31_C_per_m2": {"r²SCAN+rVV10": -0.63, "r²SCAN": -0.6, "PBEsol": -0.63, "LDA": -0.66}, "e15_C_per_m2": {"r²SCAN+rVV10": -0.41, "r²SCAN": -0.38, "PBEsol": -0.39, "LDA": -0.42}, "d33f_pm_per_V": {"r²SCAN+rVV10": 1.18, "r²SCAN": 1.02, "PBEsol": 1.2, "LDA": 1.28}, "e31f_C_per_m2": {"r²SCAN+rVV10": -0.76, "r²SCAN": -0.71, "PBEsol": -0.76, "LDA": -0.81}, "thickness_coupling_kt2_percent": {"r²SCAN+rVV10": 0.6, "r²SCAN": 0.5, "PBEsol": 0.6, "LDA": 0.8}, "C33_GPa": {"r²SCAN+rVV10": 438, "r²SCAN": 431, "PBEsol": 415, "LDA": 446}, "C11_GPa": {"r²SCAN+rVV10": 392, "r²SCAN": 389, "PBEsol": 370, "LDA": 393}, "C12_GPa": {"r²SCAN+rVV10": 166, "r²SCAN": 162, "PBEsol": 157, "LDA": 169}, "C13_GPa": {"r²SCAN+rVV10": 111, "r²SCAN": 107, "PBEsol": 106, "LDA": 115}, "C44_GPa": {"r²SCAN+rVV10": 91, "r²SCAN": 92, "PBEsol": 86, "LDA": 90}, "sound_speed_along_c_km_per_s": {"r²SCAN+rVV10": 8.63, "r²SCAN": 8.58, "PBEsol": 8.43, "LDA": 8.62}, "gap_eV": {"r²SCAN+rVV10": 1.75, "r²SCAN": 1.75, "PBEsol": 1.3, "LDA": 1.5, "HSE06": 2.71}, "lattice_constants_A": {"r²SCAN+rVV10": [3.085, 5.18], "r²SCAN": [3.092, 5.19], "PBEsol": [3.09, 5.191], "LDA": [3.061, 5.147]}, "what_explains_them_in_r²SCAN+rVV10": {"c_over_a": 1.679, "mean_u": 0.3711, "least_and_most_buckling_of_a_column_A": [0.58, 0.8], "volume_per_cation_site_A3": 21.35, "density_g_per_cm3": 5.915, "by_element": {"Ga": {"coordination": 3.9, "bond_A": 1.917, "bader_charge_e": 1.68, "born_charge_11_33_e": [2.64, 2.79], "shift_against_N_pm_per_MV_per_cm": 0.24, "shift_against_N_pm_per_percent_of_strain": 0.73}, "Zn": {"coordination": 3.9, "bond_A": 1.985, "bader_charge_e": 1.12, "born_charge_11_33_e": [1.82, 1.99], "shift_against_N_pm_per_MV_per_cm": 0.23, "shift_against_N_pm_per_percent_of_strain": 1.0}, "Si": {"coordination": 3.9, "bond_A": 1.757, "bader_charge_e": 3.16, "born_charge_11_33_e": [3.17, 3.3], "shift_against_N_pm_per_MV_per_cm": 0.15, "shift_against_N_pm_per_percent_of_strain": 0.33}, "N": {"coordination": 3.7, "bond_A": 1.884, "bader_charge_e": -1.83, "born_charge_11_33_e": [-2.59, -2.74]}}, "mean_stress_in_the_plane_GPa": -9.5, "effective_polar_frequency_11_33_per_cm": [584, 556], "ions'_part_of_the_permittivity_33": {"linear": 5.15, "between fields of ±1 MV/cm": 5.15}, "with_the_ions_clamped": {"e33_C_per_m2": -0.9, "C33_GPa": 521}, "ions'_part_of_e33_C_per_m2": {"linear": 1.42, "between strains of ±0.5%": 1.41}}}}, "changes": {"from": "GaN with Zn on 16.7% of the cation sites and Si on 16.7% of the cation sites, as a (0001) film at 0% biaxial strain", "the wurtzite phase's static permittivity along c": {"r²SCAN+rVV10": -0.21, "r²SCAN": -0.2, "PBEsol": -0.24, "LDA": -0.23, "methods_agree_on_the_sign": "yes"}, "the wurtzite phase's e33, in C/m²": {"r²SCAN+rVV10": -0.22, "r²SCAN": -0.23, "PBEsol": -0.22, "LDA": -0.22, "methods_agree_on_the_sign": "yes"}, "the wurtzite phase's d33 with its plane clamped, in pm/V": {"r²SCAN+rVV10": -0.7, "r²SCAN": -0.7, "PBEsol": -0.73, "LDA": -0.68, "methods_agree_on_the_sign": "yes"}, "the wurtzite phase's thickness coupling kt², in %": {"r²SCAN+rVV10": -0.8, "r²SCAN": -0.7, "PBEsol": -0.7, "LDA": -0.7, "methods_agree_on_the_sign": "yes"}, "the wurtzite phase's C33, in GPa": {"r²SCAN+rVV10": 43, "r²SCAN": 42, "PBEsol": 41, "LDA": 44, "methods_agree_on_the_sign": "yes"}}, "r²SCAN+rVV10_structure_of_the_wurtzite_phase": {"cell_A": [[9.256, 0.0, 0.0], [0.0, 10.688, 0.0], [0.0, 0.0, 10.361]], "fractional_positions": {"Ga": "0.9992 0.9934 0.9991; 0.1696 0.2487 0.0011; 0.0022 0.1665 0.2506; 0.0047 0.9972 0.5028; 0.1722 0.2490 0.5037; 0.0032 0.1652 0.7498; 0.1699 0.4174 0.7444; 0.9972 0.6658 0.2468; 0.1690 0.9167 0.2502; 0.0036 0.5002 0.5015; 0.0024 0.6676 0.7482; 0.1698 0.9121 0.7486; 0.3320 0.1643 0.2467; 0.4958 0.4179 0.2508; 0.4946 0.2495 0.5045; 0.3305 0.5012 0.0019; 0.5000 0.7509 0.9948; 0.5020 0.9197 0.2523; 0.5009 0.7531 0.5003; 0.4995 0.9161 0.7511; 0.8353 0.2503 0.9993; 0.6647 0.1691 0.2492; 0.6636 0.0035 0.5021; 0.8352 0.2484 0.5005; 0.6608 0.1702 0.7508; 0.8337 0.4167 0.7484; 0.6674 0.4988 0.0000; 0.8287 0.9180 0.2536; 0.6656 0.4989 0.4999; 0.8336 0.7526 0.5016; 0.6656 0.6654 0.7497; 0.8324 0.9188 0.7525", "Zn": "0.1660 0.4151 0.2526; 0.3352 0.9996 0.9968; 0.3337 0.0002 0.5055; 0.3366 0.1654 0.7546; 0.4976 0.4185 0.7494; 0.3344 0.6683 0.7462; 0.6649 0.0032 0.9986; 0.8281 0.7525 0.0003", "Si": "0.0015 0.5007 0.9988; 0.1703 0.7444 0.9970; 0.1626 0.7489 0.4959; 0.4982 0.2536 0.9996; 0.3343 0.6632 0.2473; 0.3283 0.4991 0.4995; 0.8358 0.4193 0.2464; 0.6676 0.6647 0.2542", "N": "0.9986 0.9961 0.1872; 0.1652 0.2476 0.1840; 0.0030 0.1658 0.4359; 0.1763 0.4237 0.4427; 0.0026 0.9985 0.6866; 0.1629 0.2529 0.6867; 0.0019 0.1646 0.9379; 0.1545 0.4233 0.9412; 0.9826 0.4983 0.1728; 0.1793 0.7392 0.1766; 0.0101 0.6695 0.4344; 0.1623 0.8965 0.4338; 0.9993 0.5014 0.6856; 0.1601 0.7485 0.6622; 0.0181 0.6562 0.9469; 0.1598 0.8931 0.9390; 0.3340 0.9953 0.1897; 0.5008 0.2558 0.1740; 0.3337 0.1710 0.4293; 0.4854 0.4285 0.4367; 0.3319 0.9940 0.6925; 0.5031 0.2516 0.6818; 0.3463 0.1803 0.9484; 0.4973 0.4105 0.9510; 0.3363 0.5141 0.1898; 0.5012 0.7325 0.1999; 0.3181 0.6611 0.4258; 0.5051 0.9133 0.4335; 0.3283 0.5018 0.6640; 0.5065 0.7496 0.6795; 0.3224 0.6690 0.9430; 0.5014 0.9107 0.9336; 0.6673 0.0035 0.1907; 0.8326 0.2665 0.1897; 0.6656 0.1736 0.4333; 0.8383 0.4198 0.4172; 0.6677 0.0031 0.6866; 0.8347 0.2504 0.6865; 0.6560 0.1873 0.9407; 0.8479 0.4258 0.9403; 0.6782 0.5053 0.1986; 0.8180 0.7433 0.1990; 0.6676 0.6641 0.4231; 0.8338 0.9185 0.4391; 0.6741 0.5017 0.6806; 0.8349 0.7495 0.6866; 0.6604 0.6591 0.9352; 0.8360 0.9186 0.9329"}}, "run_times": ["one phase's search with PET-MAD, and its r²SCAN+rVV10 relaxations in our DFT code, 2 runs (96 atoms): 119 to 159 s each on 8 vCPUs (AMD EPYC).", "one phase's r²SCAN+rVV10 relaxations in our DFT code as a clamped film, with starts and steps from PET-MAD (96 atoms): 172 s on 8 vCPUs (Intel Xeon).", "r²SCAN+rVV10 relaxations and responses to fields and strains, for 1 phase, in our DFT code (96 atoms): 2,992 s on 16 vCPUs (AMD EPYC).", "the phases relaxed again in r²SCAN, in our DFT code, with steps from PET-MAD (96 atoms): 146 s on 8 vCPUs (AMD EPYC).", "r²SCAN relaxations and responses to fields and strains, for 1 phase, in our DFT code (96 atoms): 4,545 s on 16 vCPUs (Intel Xeon).", "the phases relaxed again in PBEsol, in our DFT code, with steps from PET-MAD (96 atoms): 194 s on 8 vCPUs (Intel Xeon).", "PBEsol relaxations and responses to fields and strains, for 1 phase, in our DFT code (96 atoms): 2,966 s on 16 vCPUs (Intel Xeon).", "the phases relaxed again in LDA, in our DFT code, with steps from PET-MAD (96 atoms): 69 s on 8 vCPUs (AMD EPYC).", "LDA relaxations and responses to fields and strains, for 1 phase, in our DFT code (96 atoms): 2,020 s on 16 vCPUs (AMD EPYC).", "HSE06 single points in our DFT code, with a search for lower electronic states (96 atoms): 12 s on one H100."]}